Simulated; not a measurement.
{"formula": "BiMgF5", "space_group": "C2/c", "property": "band gap under pressure", "method": {"name": "r²SCAN, from cells of slightly less and more volume with the shape and atoms relaxed, at 0 K", "program": "dft", "known_error": "In our tests of r²SCAN on nine mostly stiff crystals without moments, the gap's dE/d ln V was on average 1.0 eV from the measured one and its dE/dP 7 meV per GPa, though a soft crystal's error per GPa can be many times that."}, "notes": ["The slopes leave out spin–orbit coupling, which can change them.", "The remaining notes are on the crystal's structure and ground state.", "Without spin–orbit coupling, the gap in r²SCAN of a compound of Pb, Bi or Po can be far wider than the real one, as it is in PbTe and Bi₂Te₃.", "With spin–orbit coupling a gap in r²SCAN is usually too narrow, so it needn't be nearer the real one than the gap without."], "caution": "Some of these results are doubtful; see the notes after them.", "values": {"gap_slope_with_pressure_meV_per_GPa": 28.6, "gap_slope_with_log_volume_eV": -2.19, "least_direct_gap_slope_with_log_volume_eV": null, "hydrostatic_bulk_modulus_GPa": 76.5}, "structure": {"cell": {"a": 9.099, "b": 6.634, "c": 7.668, "beta": 114.81}, "sites": [["Bi", "4e", 0, 0.4455, 0.25], ["Mg", "4a", 0, 0, 0], ["F", "4e", 0, 0.0831, 0.25], ["F", "8f", 0.002, 0.3018, 0.9577], ["F", "8f", 0.2353, 0.006, 0.6182]], "relaxed_in": "r²SCAN", "starting_structure": "a calculated one from the Alexandria database"}, "ground_state": {"method": "r²SCAN", "program": "dft", "energy_above_hull_meV_per_atom": 61, "band_gap_eV": 5.57, "band_gap_with_spin_orbit_eV": 4.73, "magnetic_order": "none"}, "notes_on_the_results": {"notes": ["With 2% less and more volume (steps of 0.02 in ln V), and the shape and atoms relaxed, the pressure changes by +1.48 and −1.58 GPa, which is a bulk modulus of 76.5 GPa. Each 1% of volume changes a by 0.45%, b by 0.34% and c by 0.32%, and the angles too.", "The r²SCAN gap changes by +46 meV when squeezed and by −41 meV when stretched, so dE/d ln V is −2.19 eV and dE/dP is 28.6 meV per GPa.", "The least direct gap changes by +70 meV when squeezed and by −61 meV when stretched. Those make no single slope. The squeezed side alone gives a dE/d ln V of −3.52 eV and the stretched side −3.04, and neither counts as a result.", "The remaining notes are on the crystal's structure and ground state.", "Learned potentials relaxed some other structures of this formula and put them higher, and DFT didn't calculate them, so one may still be lower."]}, "run_times": {"this_property": ["r²SCAN relaxation in a fixed cell, 9 runs (14 atoms, 192 k-points): from 11 s (2 steps) to 23 s (6 steps) on 16 vCPUs (AMD EPYC), summing to 2.6 min.", "r²SCAN single point with band energies, 3 runs (14 atoms, 48 k-points): from 10 s (bands at 57 k-points) to 15 s (bands at 60 k-points) on 4 vCPUs (AMD EPYC), summing to 38 s.", "Together these used 44 vCPU-minutes."]}}